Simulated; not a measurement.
{"formula": "Pb", "space_group": "Fm-3m", "property": "Bader charges", "method": {"name": "r²SCAN, with Bader's analysis of the density", "program": "our DFT code", "known_error": "In our tests on over 100 crystals, our DFT code's and VASP's mean charges of an element differed by 0.01 e in the median, and by about 0.3 e at most, in perchlorates, where our DFT code's match a calculation with all the electrons."}, "notes": ["A Bader charge is not an oxidation state: in a salt it's usually smaller, and in an alloy it also counts how the atoms share the space.", "Our own script averages the atoms' charges, and gives any maximum of the density on a bond between two like atoms of a non-metal or metalloid to those atoms.", "Electrons between the atoms, as in an electride, count as an atom's unless the density has a maximum there.", "The values leave out spin–orbit coupling."], "caution": "The crystal's structure or ground state is in some doubt; see the notes after the results.", "values": {"mean_charges_e": {"Pb": 0.0}, "mean_basin_volumes_Å3": {"Pb": 31.2}}, "structure": {"cell": {"a": 4.997}, "sites": [["Pb", "4a", 0, 0, 0]], "relaxed_in": "r²SCAN", "starting_structure": "a calculated one from the Materials Project"}, "ground_state": {"method": "r²SCAN", "program": "our DFT code", "energy_above_hull_meV_per_atom": 0, "magnetic_order": "none"}, "notes_on_the_results": {"notes": ["The remaining notes are on the crystal's structure and ground state.", "The crystal's relaxation moved far from the starting structure.", "The crystal's relaxation began in space group C2/m with 2 atoms in the primitive cell, and ended within 0.03 Å of the higher symmetry of space group Fm-3m."]}, "run_times": {"this_property": ["Our DFT code, r²SCAN single point with Bader charges (1 atom, 19×19×19 k-mesh): 10 s on 4 vCPUs (AMD EPYC)."]}}